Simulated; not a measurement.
{"formula": "Sr6PtSb2", "space_group": "P-62m", "property": "magnetic moments under pressure", "method": {"name": "r²SCAN+rVV10, from cells of slightly less and more volume with the shape and atoms relaxed, at 0 K", "program": "dft", "known_error": "In our tests of r²SCAN on three strongly magnetic metals, the net moment's fall with pressure was within 12% of the measured one in two of them, but three times too small in YFe₂, and in 29 crystals whose d ln m/d ln V was 1 or more, another meta-GGA found no magnetic order in half, and typically differed by a factor of two in the rest."}, "notes": ["The values leave out spin–orbit coupling."], "caution": "The crystal's structure or ground state is in some doubt; see the notes after the results.", "structure": {"cell": {"a": 8.717, "c": 4.755}, "sites": [["Sr", "3f", 0.408, 0, 0], ["Sr", "3g", 0.7552, 0, 0.5], ["Pt", "1a", 0, 0, 0], ["Sb", "2d", "1/3", "2/3", 0.5]], "relaxed_in": "r²SCAN+rVV10", "starting_structure": "a calculated one from the Alexandria database"}, "values": {"log_moment_slope_with_log_volume": 0.65, "hydrostatic_bulk_modulus_GPa": 34.7}, "ground_state": {"method": "r²SCAN+rVV10", "program": "dft", "energy_above_hull_meV_per_atom": 80, "magnetic_order": "ferromagnetic", "kind_of_order_is_decided_in_this_method": false}, "notes_on_the_results": {"notes": ["With 2% less and more volume (steps of 0.02 in ln V), and the shape and atoms relaxed, in the same magnetic order, the pressure changes by +0.72 and −0.67 GPa, which is a bulk modulus of 34.7 GPa. Each 1% of volume changes a by 0.33% and c by 0.34%.", "The integral of the spin density's size, which is 0.11 μB per atom, changes by −1.17% when squeezed and by +1.44% when stretched, so d ln m/d ln V is 0.65. The net moment changes by −0.001 and +0.003 μB per formula unit.", "The remaining notes are on the crystal's structure and ground state.", "The magnetic order is undecided, since a rougher run with opposed spins, which are slight within the atomic spheres, ended near or below parallel spins and wasn't followed up. DFT often gives a metal weak moments that the real one lacks, so this one's may not be real."]}, "run_times": {"this_property": ["r²SCAN+rVV10 relaxation in a fixed cell, 5 runs (9 atoms, 396 k-points, spin-polarised): from 34 s (2 steps) to 62 s (3 steps) on 16 vCPUs (Intel Xeon), summing to 4.1 min."]}}